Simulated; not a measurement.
{"formula": "Zr11Os4", "space_group": "Fm-3m", "property": "barrier to an atom's migration", "of": {"atom": "Zr", "mechanism": "interstitial", "path": "the easiest"}, "method": {"name": "r²SCAN in a supercell, on paths from nudged elastic bands in the learned potential PET-OMat", "program": "The DFT code, with UPET 0.3.1 and ASE 3.30 for the paths", "known_error": ""}, "notes": ["The barrier is the least energy, above the lowest form of one isolated interstitial, at which the hops that were found join into an endless path. The energy to make the interstitial, its binding to other defects, and zero-point motion are left out.", "The supercell has 120 atoms and repeats every 13.5 Å, with the crystal's lattice held. The interstitial is neutral, since the crystal is a metal.", "The potential's own figures, the hops' lengths and the size corrections come from structures that the learned potential PET-OMat relaxed and DFT didn't. The potential was trained on PBE.", "Each energy has its own size correction, for the strain between the defect and its periodic copies, which the potential finds in a cell of 240 atoms.", "PET-OMat takes no spins as input, and learned mostly from parallel ones.", "An element's sites are numbered in the order in which the structure lists them.", "The search follows a limited number of forms and hops, and can miss a lower path.", "Fixed settings of the search for hops, unless a run says otherwise: BFGS relaxes the defect's forms to 0.015 eV/Å or for 150 steps, whichever comes first. Each hop is first relaxed halfway along, in up to 5 of the roomiest ways past the atoms in between. Only hops that may bear on a barrier, and a few more, get a band, by one of those ways. Another way gets one only if its middle lies below that band's top, so a lower way can be missed. A band starts with 5 to 9 images between its ends, and has springs of 1 eV/Å² and the improved tangent. FIRE moves it to 0.3 eV/Å or for 25 steps, and then, with its top image climbing and looser limits for the others, to 0.04 eV/Å or for 80 steps. A band that passes a resting place is split there. A top image that hasn't settled is then moved on its own, by BFGS. A hop is given up if its ends relax to other places, if over 0.12 eV/Å is left on its top image, or if an atom jumps over 2.2 Å between images. In a larger cell BFGS relaxes each form and saddle to 0.01 eV/Å or for 110 steps, with a saddle kept from moving along its unstable mode, or along its band if none is found. It counts as lost there if its fastest atom's distance to one of its 4 nearest neighbours changes by over 0.3 Å. Any band still running 120 minutes into the search is stopped, and so is any relaxation at 180 minutes.", "Fixed settings of the denser bands in PET-OMat: up to 12 hops that still have no saddle, and may decide the easiest path or the barrier that was asked for, get such bands from two starts, and keep the lower. Those have 7 to 35 images between their ends, whatever number the run has set, and springs of 5 eV/Å². FIRE moves them whole for up to 250 steps, and only then do their top images climb, by BFGS. They are given up 220 minutes into the search, and in this potential the search's other two limits on time are 180 minutes longer than usual.", "Fixed settings of DFT's correction of a hop: it takes up to 10 quasi-Newton steps, which start from the potential's force constants and move no atom over 0.2 Å. They end once the next is predicted to change the energy by under 0.02 eV, or 0.06 after the last that is allowed, and that change is added. A saddle whose first forces reach 0.15 eV/Å (rms) is also tested by a step off it, if any step is left.", "The values leave out spin–orbit coupling."], "caution": "The crystal's structure or ground state is in some doubt; see the notes after the results.", "structure": {"cell": {"a": 13.474}, "sites": [["Zr", "24e", 0.2, 0, 0], ["Zr", "32f", 0.163, 0.163, 0.163], ["Zr", "32f", 0.3833, 0.3833, 0.3833], ["Os", "4a", 0, 0, 0], ["Os", "4b", 0.5, 0.5, 0.5], ["Os", "24d", 0, 0.25, 0.25]], "relaxed_in": "r²SCAN", "starting_structure": "a calculated one from the Materials Project"}, "values": {"barrier_eV": 1.01, "path_crosses_the_crystal": "in all three directions", "hops_calculated_in_DFT": [{"between": "form A and form B", "atoms_move_by_Å": [2.03, 1.89, 1.25], "saddle_above_the_lowest_form_eV": 1.01}], "neighbours_of_the_atom_that_moves_farthest": {"at_the_limiting_saddle": "7 Zr at 2.71 to 3.10 Å and 3 Os at 2.79 to 3.00 Å", "nearest_other_atom_there": "Zr at 3.73 Å"}, "size_correction_in_the_barrier_eV": -0.03, "by_the_learned_potential_alone": {"barrier_eV": 0.98, "energies_along_the_limiting_hop_without_size_correction_eV": [0.0, 0.15, 0.53, 0.91, 1.0, 0.9, 0.81], "limiting_hop_bows_by_Å": 0.0}}, "ground_state": {"method": "r²SCAN", "program": "dft", "energy_above_hull_meV_per_atom": 6, "magnetic_order": "ferrimagnetic", "kind_of_order_is_decided_in_this_method": false}, "notes_on_the_results": {"notes": ["As the potential relaxes it, without DFT, the interstitial can rest in several forms. Form A is at (0.25, 0.25, 0.25), with 8 Zr at 2.73 to 2.97 Å and 6 Os at 3.29 Å. Form B, which is 0.81 eV higher, is a pair of Zr atoms 2.48 Å apart, in place of one on a site of Zr1. Form C, which is 1.04 eV higher, is a pair of Zr atoms 2.43 Å apart, in place of one on a site of Zr1. Form D, which is 1.33 eV higher, is at (0.00, 0.15, 0.15), with 4 Zr at 2.57 to 2.67 Å and 2 Os at 2.58 to 2.97 Å.", "The supercell's net moment is 0.0 μB with the interstitial at rest, and 0.5 at the saddle. Each was started from one pattern of spins, and other states of the spins or orbitals, which weren't searched, could shift the barrier.", "On the potential's interstitial and saddle, r²SCAN found forces of 0.14 eV/Å (rms). Relaxing them in r²SCAN moved atoms by up to 0.07 Å. That took 3 steps for the interstitial and 3 steps for the saddle.", "Of 39 candidate hops, the potential has a finished band for 5. The search dropped 13 of the 39 beforehand, for lying over about 5 eV halfway or for sliding to another resting place. Those with no finished band include one from form C to form C, of 0.84 Å along ⟨110⟩, whose roughly relaxed middle lies at 1.39 eV.", "In the supercell the potential has 1.00 eV for the saddle that limits its own easiest path, and on the same structures, with no atom moved, a second potential, MACE-MPA-0, has 1.34 eV.", "The remaining notes are on the crystal's structure and ground state.", "The magnetic order is undecided, since the lowest states are too close to rank with confidence. DFT often gives a metal weak moments that the real one lacks, so this one's may not be real."]}, "run_times": {"this_property": ["The learned potential PET-OMat, relaxations and nudged elastic bands for an interstitial's hops, then single points of the smaller cell in MACE-MPA-0 (121 atoms, at least 5 paths, minima and saddles relaxed again with 241 atoms): 60 min on 16 vCPUs (Intel Xeon).", "The learned potential PET-OMat, finite-difference Hessian to precondition DFT's steps, 2 runs (121 atoms): 75 to 80 s each on 4 vCPUs (Intel Xeon).", "r²SCAN single point, 12 runs (121 atoms, 3×3×3 k-mesh, spin-polarised): 3.1 to 57 min each on 16 vCPUs, summing to 4.2 h.", "Together these used 84 vCPU-hours."]}}